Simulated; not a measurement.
{"formula": "La5Y3Se8", "space_group": "R-3m", "property": "band gap", "method": {"name": "HSE06, without phonons or spin–orbit coupling", "program": "dft", "known_error": "In our tests HSE06 closed several narrow gaps, of up to 0.3 eV, and an optical one of 0.75 eV. A zero can also be false where the real crystal has a lower symmetry."}, "notes": ["The calculation keeps the crystal's symmetry, so it could miss a gap that needs orbitals or charges to order, or atoms to pair."], "values": {"band_gap_eV": 0.0}, "structure": {"cell": {"a": 8.382, "c": 20.805}, "sites": [["La", "3a", 0, 0, 0], ["La", "3b", 0, 0, 0.5], ["La", "9d", 0.5, 0, 0.5], ["Y", "9e", 0.5, 0, 0], ["Se", "6c", 0, 0, 0.2565], ["Se", "18h", 0.1621, 0.8379, 0.5879]], "relaxed_in": "r²SCAN+rVV10", "starting_structure": "a calculated one from the Alexandria database"}, "ground_state": {"method": "r²SCAN+rVV10", "program": "dft", "energy_above_hull_meV_per_atom": 8, "band_gap_eV": 0.0, "magnetic_order": "none"}, "run_times": {"this_property": ["HSE06 single point with band energies (16 atoms, 50 k-points, bands at 9 k-points): 96 s on 16 vCPUs (AMD EPYC)."]}}